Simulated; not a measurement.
{"formula": "Mg2Pd4Pt3", "space_group": "C2/m", "property": "Bader charges", "method": {"name": "r²SCAN, with Bader's analysis of the density", "program": "our DFT code", "known_error": "In our tests on over 100 crystals, our DFT code's and VASP's mean charges of an element differed by 0.01 e in the median, and by about 0.3 e at most, in perchlorates, where our DFT code's match a calculation with all the electrons."}, "notes": ["Sites are numbered by element in the order of the structure's list, and are given only where an element's atoms differ by 0.05 e or more.", "A Bader charge is not an oxidation state: in a salt it's usually smaller, and in an alloy it also counts how the atoms share the space.", "Our own script averages the atoms' charges, and gives any maximum of the density on a bond between two like atoms of a non-metal or metalloid to those atoms.", "Electrons between the atoms, as in an electride, count as an atom's unless the density has a maximum there.", "The values leave out spin–orbit coupling."], "values": {"mean_charges_e": {"Mg": 1.63, "Pd": -0.35, "Pt": -0.63}, "charges_of_unlike_sites_e": {"Pd1": -0.27, "Pd2": -0.42, "Pt1": -0.8, "Pt2": -0.54}, "mean_basin_volumes_Å3": {"Mg": 5.2, "Pd": 17.1, "Pt": 19.5}}, "structure": {"cell": {"a": 8.658, "b": 3.984, "c": 8.306, "beta": 106.79}, "sites": [["Mg", "4i", 0.3344, 0, 0.7798], ["Pd", "4i", 0.0034, 0, 0.667], ["Pd", "4i", 0.3332, 0, 0.1095], ["Pt", "2a", 0, 0, 0], ["Pt", "4i", 0.3335, 0, 0.4494]], "relaxed_in": "r²SCAN", "starting_structure": "a calculated one from the Alexandria database"}, "ground_state": {"method": "r²SCAN", "program": "our DFT code", "energy_above_hull_meV_per_atom": 36, "magnetic_order": "none"}, "run_times": {"this_property": ["Our DFT code, r²SCAN single point with Bader charges (9 atoms, 675 k-points): 17 s on 16 vCPUs (AMD EPYC)."]}}